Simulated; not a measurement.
{"formula": "Hf3ZrN4", "space_group": "P6_3/mmc", "property": "orbital make-up of the electronic states", "method": {"name": "r²SCAN, with Löwdin's projections of the states", "program": "our DFT code", "known_error": "In our tests on 61 crystals, our DFT code and VASP agreed within 0.05 eV on a centre and 1 point on a share nine times in ten, but another choice of orbitals often changes a share by 10 to 60% of itself, and typically moves a centre by 0.1 eV, or by 0.3 for an early metal's d and 0.7 for a metal's p."}, "notes": ["Our DFT code projects the states on free atoms' orbitals, made orthogonal by Löwdin's method, and our own script averages over energy, so counts and shares are approximate.", "A shell's centre is the mean energy of the middle 80% of its filled states, over all its element's atoms, and its marks are the means around their 10% and 90% points. Its count includes its share of the bonds, so a formally empty shell has one too.", "What a shell has below the lowest energy that is counted, as in the 2s bands of N, O and F, is left out, so its count can be short.", "Energies are from the Fermi level, and states are counted down to −12 eV. A shell may have gaps between its marks, so its centre is a mean and needn't be a level. Weight in a distant band can pull a mark far out, and the centre too.", "Densities of states are of both spins, and are converged to about 5%, except beside narrow peaks and in dips. Those at the Fermi level are averaged over about 0.1 eV, so beside a steep edge they take in its tail.", "The rest of the states lies in shells that aren't named, such as most elements' outer s, or in no orbital, as between the atoms. Most metals' empty p shells aren't projected on, so their neighbours' counts and shares take in part of that weight.", "These states are calculated without spin–orbit coupling, which would split Hf 5d."], "values": {"filled_shells": {"Hf 5d": {"electrons_per_atom": 2.4, "centre_eV": -4.98, "lower_mark_eV": -7.6, "upper_mark_eV": -0.8}, "Zr 4d": {"electrons_per_atom": 2.6, "centre_eV": -3.74, "lower_mark_eV": -6.8, "upper_mark_eV": -0.7}, "N 2p": {"electrons_per_atom": 4.1, "centre_eV": -5.78, "lower_mark_eV": -7.5, "upper_mark_eV": -4.0}}, "states_at_the_fermi_level_per_eV_per_atom": 0.21, "mean_states_per_eV_per_atom_in_ranges_from_the_fermi_level": {"−1.5 to 0 eV": 0.21, "−0.3 to 0 eV": 0.18, "0 to 0.3 eV": 0.3, "0 to 1.5 eV": 0.33}, "shares_at_the_fermi_level_percent": {"Hf 5d": 65, "N 2p": 18, "Zr 4d": 13, "the rest": 5}, "states_at_the_fermi_level_per_eV_per_atom_of_its_element": {"Hf 5d": 0.36, "Zr 4d": 0.21, "N 2p": 0.073}}, "structure": {"cell": {"a": 3.194, "c": 21.244}, "sites": [["Hf", "2a", 0, 0, 0], ["Hf", "4f", "1/3", "2/3", 0.6236], ["Zr", "2c", "1/3", "2/3", 0.25], ["N", "4e", 0, 0, 0.1822], ["N", "4f", "1/3", "2/3", 0.063]], "relaxed_in": "r²SCAN", "starting_structure": "a calculated one from the Alexandria database"}, "ground_state": {"method": "r²SCAN", "program": "our DFT code", "energy_above_hull_meV_per_atom": 30, "magnetic_order": "none"}, "notes_on_the_results": {"notes": ["Within 1.5 eV of the Fermi level the density of states, per eV and atom and averaged over about 0.1 eV, is highest (0.39) at +0.95 eV. Within 1.5 eV of the Fermi level it is lowest (0.17) at −0.15 eV."]}, "run_times": {"this_property": ["Our DFT code, r²SCAN single point with density of states (16 atoms, 507 k-points, 2,304-point k-mesh for the density of states): 35 s on 16 vCPUs (AMD EPYC)."]}}